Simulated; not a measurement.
{"formula": "Hf2N2S", "space_group": "P6_3/mmc", "property": "lattice thermal conductivity", "of": {"temperature_K": 600}, "method": {"name": "the phonons' Boltzmann equation with three-phonon, four-phonon and isotope scattering, and wave-like tunnelling between branches, on forces from r²SCAN", "program": "The DFT code, phono3py 4.13 and FourPhonon 1.3, with our own scripts for the force constants", "known_error": "In our test of r²SCAN near 300 K on 44 crystals that are bonded in three dimensions, it lay typically 13% above single crystals' measured values and 50% above polycrystals', and one in ten was off by a factor of 2."}, "notes": ["The crystal is taken as perfectly ordered, and any mixing of its elements on one kind of site, as in a solid solution, would usually lower the conductivity, and greatly if their masses differ widely.", "The conductivity is a mean over directions, for the perfect lattice as it is at 0 K, whether or not that survives to this temperature.", "The force constants were fitted to the forces in 68 randomly displaced supercells, with Born charges found by perturbation theory with r²SCAN.", "The strongest bonds set the cubic forces' share, which says little of a loosely held atom.", "The carriers' medians are weighted by the heat that each mode carries, and that of the free path needn't be the product of the other two. These medians follow whichever modes still carry the heat, so more scattering can raise them.", "Branches are counted from the lowest at each wavevector.", "The phonons' mesh has 1,125 wavevectors, and a listed mode's share of the heat is that of all its equivalent wavevectors together. The modes nearest Γ also stand for the longer waves that the mesh misses, so their shares, and those of the lowest frequencies, depend on the mesh.", "Tunnelling between branches is in the conductivity, and is left out of the shares of the heat and of the medians.", "The grains' walls are taken to scatter every phonon. The values by axis within one grain include tunnelling.", "Wavevectors q are in the reciprocal axes of the conventional cell.", "The values leave out spin–orbit coupling.", "The remaining notes are on the crystal's structure and ground state.", "The gap in r²SCAN is typically 20 to 30% too narrow, by our tests."], "structure": {"cell": {"a": 3.581, "c": 12.791}, "sites": [["Hf", "4f", "1/3", "2/3", 0.1021], ["N", "4f", "1/3", "2/3", 0.5678], ["S", "2b", 0, 0, 0.25]], "relaxed_in": "r²SCAN", "starting_structure": "a calculated one from the Open Quantum Materials Database"}, "values": {"conductivity_W_per_m_K": 8.7, "conductivity_by_axis_W_per_m_K": {"a": 10, "b": 10, "c": 5.2}, "isotopically_pure_conductivity_W_per_m_K": 8.7, "conductivity_in_100_nm_grains_W_per_m_K": 6.2, "conductivity_by_axis_within_one_100_nm_grain_W_per_m_K": {"a": 7.8, "b": 7.8, "c": 3.1}, "frequency_below_which_heat_is_carried_in_100_nm_grains_cm-1": {"50%": 99, "90%": 230}, "percent_of_heat_by_the_lowest_three_branches_in_100_nm_grains": 43, "lattice_thermal_diffusivity_mm2_per_s": 3.2, "isochoric_heat_capacity_MJ_per_m3_K": 2.71, "heat_carriers": {"median_free_path_nm": 22, "median_speed_km_per_s": 2.5, "median_lifetime_ps": 8.5, "percent_of_heat_capacity_that_carries_half_the_heat": 2.9}, "frequency_below_which_heat_is_carried_cm-1": {"50%": 82, "90%": 193}, "percent_of_heat_by_frequency_cm-1": {"0 to 50": 28, "50 to 100": 34, "100 to 150": 20, "150 to 200": 9, "200 to 250": 2, "250 to 300": 1, "300 to 350": 0, "over 350": 5}, "percent_of_heat_by_branch": {"1": 17, "2": 15, "3": 21, "4": 9, "5": 9, "6": 6, "7 to 30": 23}, "modes_that_carry_the_most_heat": [{"branch": 3, "at": "q = (1/15, 0, 0)", "equivalent_wavevectors": 6, "frequency_cm-1": 39, "speed_km_per_s": 5.4, "lifetime_ps": 47, "percent_of_heat": 5.0}, {"branch": 3, "at": "q = (0, 0, 1/5)", "equivalent_wavevectors": 2, "frequency_cm-1": 28, "speed_km_per_s": 5.3, "lifetime_ps": 170, "percent_of_heat": 4.3}, {"branch": 2, "at": "q = (1/15, 0, 1/5)", "equivalent_wavevectors": 12, "frequency_cm-1": 28, "speed_km_per_s": 3.1, "lifetime_ps": 62, "percent_of_heat": 3.5}, {"branch": 3, "at": "q = (1/15, 0, 1/5)", "equivalent_wavevectors": 12, "frequency_cm-1": 46, "speed_km_per_s": 5.0, "lifetime_ps": 21, "percent_of_heat": 3.1}, {"branch": 1, "at": "q = (1/15, 0, 0)", "equivalent_wavevectors": 6, "frequency_cm-1": 18, "speed_km_per_s": 2.5, "lifetime_ps": 100, "percent_of_heat": 2.3}, {"branch": 2, "at": "q = (1/15, 0, 2/5)", "equivalent_wavevectors": 12, "frequency_cm-1": 39, "speed_km_per_s": 3.1, "lifetime_ps": 37, "percent_of_heat": 1.6}, {"branch": 5, "at": "q = (1/15, 1/15, 1/5)", "equivalent_wavevectors": 12, "frequency_cm-1": 70, "speed_km_per_s": 4.8, "lifetime_ps": 12, "percent_of_heat": 1.3}, {"branch": 4, "at": "q = (1/15, 1/15, 0)", "equivalent_wavevectors": 6, "frequency_cm-1": 67, "speed_km_per_s": 5.1, "lifetime_ps": 17, "percent_of_heat": 1.1}], "heat_capacity_weighted_anharmonic_linewidth_percent_of_frequency": 1.7, "cubic_forces_at_classical_thermal_displacements_percent_of_harmonic": 18, "four_phonon_percent_of_heat_carrying_phonons_scattering": 7, "tunnelling_percent_of_conductivity": 2}, "ground_state": {"method": "r²SCAN", "program": "dft", "energy_above_hull_meV_per_atom": 0, "magnetic_order": "none"}, "notes_on_the_results": {"notes": ["The conductivity would be 9% higher without four-phonon scattering, and 4% lower in the relaxation-time approximation.", "Our own correction for the longest sound waves, which phono3py's mesh samples poorly, gives 8% of the conductivity.", "By the fitted force constants, the lowest optical mode at Γ is 51 cm⁻¹, moving the atoms mostly perpendicular to c, with 94% of its kinetic energy on Hf; and the lowest mode of the waves that double the cell, at A, is 35 cm⁻¹, moving the atoms mostly perpendicular to c, with 89% of its kinetic energy on Hf. Under 40 cm⁻¹ the fit can be off by tens of cm⁻¹, and can hide a weak instability. A mode can be low because its atoms are heavy, so these shares needn't show which atom is held most loosely.", "A separate calculation of its harmonic spectrum, by frozen waves, found no imaginary mode at its own wavevectors."]}, "run_times": {"this_property": ["Drawing of randomly displaced supercells: 1 s on 4 vCPUs (AMD EPYC).", "r²SCAN single point, 58 runs: from 8 s (50 atoms, 10 k-points) to 55 s (50 atoms, 24 k-points) on 16 vCPUs, summing to 20 min.", "r²SCAN single point, 14 runs (30 atoms): from 24 s (18 k-points) to 46 s (20 k-points) on 4 vCPUs (Intel Xeon), summing to 9.0 min.", "r²SCAN DFPT permittivity and Born charges with their ground state (10 atoms, 192 k-points, further k-points of its own for the field's response): 11 s on 16 vCPUs (AMD EPYC).", "phono3py and FourPhonon, phonon Boltzmann transport with three-phonon scattering and randomly sampled four-phonon processes, after a fit of force constants to given forces (10 atoms, 1,125 three-phonon q-points): 3.9 min on 16 vCPUs (AMD EPYC).", "Together these used 7.0 vCPU-hours."]}}